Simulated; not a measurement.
{"material": "amorphous SiO₂/largely crystalline HfO₂ with an oxide layer of 50% Ge and 50% Ho", "family": "dipole layers between amorphous silica and largely crystalline hafnia", "design": {"dopant": "Ho", "codopant": "Ge", "share": 50}, "added_cations_1e14_per_cm2": {"Ge": 3.63, "Ho": 3.63}, "method": "Learned potentials made this structure. NEP89 quenched the two films, and PET-MAD relaxed them, and then, with every mass set to 25 u, melted the middle of the stack at 5000 K, held it at 3200 K for 4.5 ps, cooled it to 1400 K in 9 ps and then to 100 K, and relaxed it. r²SCAN in our DFT code at 500 eV (PAW, Γ point, dipole correction) then relaxed it for up to 12 steps, towards 0.12 eV/Å. Atoms tagged 0 stayed where the potentials put them, and those tagged 2 moved as one body. The undoped stacks' and crystalline oxides' values were calculated beforehand in our DFT code, with the same PAW files. A threshold shift is the vacuum step of a blank, which is the same stack with a layer of HfO₂, less this stack's. The learned potential is poor for open 4f shells, so it melted Y in place of Ho, and only the DFT relaxation tells the two apart. There Ho is trivalent, with its 4f electrons held in the core, so their levels are left out of the gap.", "check_against_measurements": "This method missed its check: for six elements, differences between mean shifts were 0.32 V off, where 0.25 was allowed and predicting no change gives 0.44. That supports a large change's direction, and not its size. The other quantities are unchecked. No measured shift was compared for Ge. No measured shift was compared for Ho.", "limits": "There is no silicon channel, gate metal or fixed charge, and the layer was put at the interface by hand. The potentials have no explicit long-range electrostatics. PET-MAD's energies favour large dipoles more than r²SCAN's do, so it probably exaggerates differences between layers. The slab's free faces can set its gap. The melt's height is fixed by an assumed volume for each oxide, which the added thickness mostly repeats.", "note": "This is one small glass. Its step scatters from glass to glass by 0.6 to 1.2 V, depending on the layer, so only the mean of many is a prediction. A state's shares are as our DFT code divides it among the atoms, and another division would give other shares.", "caution": "Some of these results are doubtful; see the notes after them.", "zero_of_the_shifts": "The blank only adds HfO₂ to HfO₂, which should shift nothing, yet its vacuum step lies 0.26 ± 0.05 V from that of the stack with no layer, for an unknown cause. So the zero of these shifts is unsure by about that much, and those from the blank were mostly more negative than the measured ones. This layer's mean shift is negative from the blank and positive from the stack with no layer, so the calculation doesn't show which way it moves a threshold.", "threshold_shift_of_all_cells_V": {"mean": -0.225, "standard_error": 0.069, "cells": 126, "mean_from_the_stack_with_no_layer": 0.033}, "r2SCAN": {"vacuum_step_hafnia_less_silica_eV": -1.554, "slab_gap_eV": 3.621, "highest_filled_state_shares": {"Si": 0.0, "O": 0.95, "Hf": 0.04, "Ge": 0.0, "Ho": 0.0}, "lowest_empty_state_shares": {"Si": 0.0, "O": 0.39, "Hf": 0.58, "Ge": 0.01, "Ho": 0.01}, "threshold_shift_V": -0.241, "largest_force_left_eV_per_angstrom": 0.072, "dopants": {"Ge": {"effective_coordination_number": 4.1, "oxygen_bond_angstrom": 1.787, "share_of_its_oxygens_on_Si": 0.13, "share_of_its_oxygens_on_Hf": 0.47}, "Ho": {"effective_coordination_number": 5.51, "oxygen_bond_angstrom": 2.258, "share_of_its_oxygens_on_Si": 0.21, "share_of_its_oxygens_on_Hf": 0.47}}, "Si_O_Si_bridges": 46, "oxygens_on_one_Si": 4, "O_O_bonds": 0}, "structure_from_the_learned_potentials": {"cell_angstrom": [10.5, 10.5, 29.0], "elements": "Si O O Si O O Si O O O O O O O O O O O Si Si O Si O O O O Si Si O O Si O O Si Si O Si O Si Si O O O O Si Si O O O O O O O Si Si O O O Si Si Si O O Si O O O Si O O O Si O O O O Hf O O O O Hf O O O O Hf O O O O O O Hf O Hf O O Hf O O O O Hf Hf Hf Hf Hf O Hf Hf Hf Hf O Hf Hf Hf O Hf O O O O Hf O Hf O O O O O O O O O O Hf O O Hf O Hf O O Ge Ge O O Ho Ho O O O O O O Ho Ge Ho O O O O O Ge O", "tags": "0010011010001101100100001001101110110010011110000110110111001001011101011112112111121122221212222122122211212111212211221112211122121222112221121111111111111111111111", "positions_angstrom": [[9.808, 4.388, 5.993], [6.827, 3.411, 7.787], [9.536, 6.472, 12.082], [0.954, 9.727, 6.441], [6.502, 7.398, 5.445], [4.834, 6.766, 9.908], [2.935, 4.473, 9.148], [2.878, 5.903, 8.349], [8.639, 7.492, 9.788], [0.759, 0.532, 5.455], [5.803, 4.938, 5.997], [9.678, 7.114, 7.449], [4.981, 5.859, 12.331], [4.831, 0.748, 11.42], [9.866, 4.404, 7.608], [2.979, 8.345, 9.145], [7.353, 2.331, 11.712], [4.779, 7.23, 7.282], [6.358, 0.833, 6.429], [8.86, 10.414, 11.11], [8.28, 4.0, 5.599], [10.03, 7.358, 5.885], [0.396, 3.266, 5.5], [7.738, 0.859, 7.327], [6.084, 4.29, 10.41], [0.888, 8.255, 5.759], [6.811, 3.658, 6.191], [9.97, 6.935, 10.581], [6.145, 3.723, 15.836], [4.859, 0.7, 7.145], [10.441, 4.173, 9.089], [2.454, 9.95, 11.157], [2.583, 2.035, 11.655], [3.263, 0.778, 7.579], [5.816, 3.384, 9.067], [3.152, 4.896, 10.72], [3.914, 7.117, 8.625], [10.159, 9.804, 7.463], [6.302, 1.191, 10.925], [6.037, 6.415, 6.64], [4.265, 3.652, 8.606], [9.556, 3.816, 12.449], [6.082, 1.839, 9.488], [1.511, 3.705, 9.009], [3.95, 6.248, 11.188], [0.844, 1.93, 6.306], [7.196, 6.24, 7.799], [6.655, 10.052, 5.448], [10.175, 5.834, 5.319], [9.626, 1.223, 11.723], [10.474, 5.588, 9.862], [2.39, 1.992, 6.868], [0.652, 8.044, 10.507], [3.246, 0.856, 10.835], [7.415, 8.677, 5.842], [9.232, 9.191, 12.124], [9.421, 3.183, 9.932], [3.247, 0.958, 9.196], [9.21, 0.554, 7.974], [8.287, 7.394, 8.217], [9.015, 2.681, 11.433], [6.299, 2.237, 5.584], [8.869, 8.301, 5.198], [2.221, 8.467, 10.596], [10.222, 1.77, 7.505], [7.317, 5.0, 12.69], [7.223, 10.39, 11.117], [5.897, 4.538, 12.043], [7.6, 8.695, 7.484], [9.153, 0.121, 9.531], [2.43, 9.941, 7.109], [8.898, 5.241, 12.919], [6.184, 7.549, 18.565], [8.373, 0.443, 14.155], [6.394, 5.629, 20.167], [6.277, 9.023, 23.791], [4.677, 6.475, 19.506], [8.624, 7.814, 17.734], [2.779, 9.026, 23.793], [9.759, 2.738, 20.06], [9.506, 5.482, 19.928], [6.829, 7.876, 16.566], [0.973, 2.911, 18.1], [4.524, 6.621, 21.789], [2.575, 9.786, 16.245], [6.768, 6.115, 15.853], [4.522, 2.623, 23.365], [9.775, 6.584, 23.75], [1.026, 9.345, 21.98], [2.776, 3.771, 23.802], [8.152, 0.108, 18.196], [6.273, 1.33, 23.736], [1.001, 0.202, 18.349], [2.776, 10.46, 22.26], [1.018, 1.375, 21.78], [6.278, 10.461, 22.263], [4.522, 1.37, 21.779], [2.91, 7.398, 11.626], [9.777, 10.465, 22.266], [9.777, 9.028, 23.798], [9.796, 0.212, 20.185], [4.527, 9.343, 21.974], [8.026, 1.374, 21.784], [4.527, 7.877, 23.37], [0.981, 1.602, 19.773], [9.802, 9.514, 18.526], [1.023, 2.623, 23.37], [2.623, 4.034, 18.531], [6.27, 3.772, 23.793], [1.093, 6.869, 19.58], [9.822, 4.026, 18.482], [7.887, 1.573, 19.642], [8.028, 7.877, 23.37], [8.346, 8.285, 15.067], [6.274, 5.211, 22.269], [2.774, 5.212, 22.275], [8.042, 6.89, 19.682], [1.32, 1.287, 14.666], [1.026, 7.879, 23.375], [9.774, 1.332, 23.74], [8.987, 5.216, 16.991], [4.276, 5.305, 17.847], [2.743, 0.109, 20.146], [9.776, 5.214, 22.276], [8.029, 6.623, 21.788], [2.627, 9.546, 18.384], [9.795, 7.997, 19.976], [6.255, 0.237, 20.202], [8.026, 4.097, 21.983], [8.03, 9.346, 21.977], [2.804, 5.412, 20.097], [2.776, 6.584, 23.746], [8.31, 3.128, 15.011], [2.772, 1.33, 23.731], [1.025, 4.098, 21.988], [6.279, 6.581, 23.74], [4.682, 0.129, 16.076], [6.214, 2.675, 19.549], [4.521, 4.094, 21.978], [8.024, 2.625, 23.37], [9.773, 3.774, 23.802], [4.683, 1.483, 19.643], [3.026, 7.821, 19.375], [1.022, 6.626, 21.792], [4.575, 4.036, 16.49], [7.84, 4.686, 15.7], [0.353, 8.934, 14.369], [10.101, 10.112, 16.427], [6.488, 2.082, 14.115], [2.904, 2.573, 13.723], [2.81, 2.668, 19.941], [4.034, 2.757, 17.634], [6.463, 0.919, 16.043], [8.431, 2.733, 17.911], [1.02, 5.438, 18.192], [9.113, 5.601, 14.493], [10.003, 7.158, 16.11], [1.078, 10.275, 15.41], [8.582, 1.254, 16.304], [5.182, 3.352, 12.864], [4.346, 0.087, 18.092], [4.379, 1.24, 14.464], [5.301, 8.804, 15.83], [0.896, 8.124, 17.919], [9.13, 9.411, 13.902], [3.274, 4.12, 15.371]]}, "structure_after_r2SCAN": {"cell_angstrom": [10.5, 10.5, 29.0], "elements": "Si O O Si O O Si O O O O O O O O O O O Si Si O Si O O O O Si Si O O Si O O Si Si O Si O Si Si O O O O Si Si O O O O O O O Si Si O O O Si Si Si O O Si O O O Si O O O Si O O O O Hf O O O O Hf O O O O Hf O O O O O O Hf O Hf O O Hf O O O O Hf Hf Hf Hf Hf O Hf Hf Hf Hf O Hf Hf Hf O Hf O O O O Hf O Hf O O O O O O O O O O Hf O O Hf O Hf O O Ge Ge O O Ho Ho O O O O O O Ho Ge Ho O O O O O Ge O", "tags": "0010011010001101100100001001101110110010011110000110110111001001011101011112112111121122221212222122122211212111212211221112211122121222112221121111111111111111111111", "positions_angstrom": [[9.808, 4.388, 5.993], [6.827, 3.411, 7.787], [9.6, 6.465, 12.057], [0.954, 9.727, 6.441], [6.502, 7.398, 5.445], [4.848, 6.754, 9.893], [2.942, 4.478, 9.156], [2.878, 5.903, 8.349], [8.653, 7.486, 9.783], [0.759, 0.532, 5.455], [5.803, 4.938, 5.997], [9.678, 7.114, 7.449], [5.038, 5.854, 12.315], [4.854, 0.725, 11.387], [9.866, 4.404, 7.608], [3.007, 8.356, 9.15], [7.412, 2.311, 11.665], [4.779, 7.23, 7.282], [6.358, 0.833, 6.429], [8.876, 10.395, 11.091], [8.28, 4.0, 5.599], [10.03, 7.358, 5.885], [0.396, 3.266, 5.5], [7.738, 0.859, 7.327], [6.126, 4.297, 10.387], [0.888, 8.255, 5.759], [6.811, 3.658, 6.191], [10.002, 6.94, 10.553], [6.293, 3.654, 15.694], [4.859, 0.7, 7.145], [10.46, 4.171, 9.075], [2.474, 9.952, 11.161], [2.635, 2.057, 11.606], [3.263, 0.778, 7.579], [5.82, 3.384, 9.062], [3.172, 4.903, 10.724], [3.914, 7.117, 8.625], [10.159, 9.804, 7.463], [6.324, 1.177, 10.905], [6.037, 6.415, 6.64], [4.265, 3.652, 8.606], [9.629, 3.79, 12.375], [6.087, 1.838, 9.481], [1.527, 3.698, 9.008], [3.986, 6.246, 11.19], [0.844, 1.93, 6.306], [7.196, 6.24, 7.799], [6.655, 10.052, 5.448], [10.175, 5.834, 5.319], [9.681, 1.195, 11.676], [10.493, 5.586, 9.84], [2.39, 1.992, 6.868], [0.695, 8.03, 10.474], [3.271, 0.847, 10.818], [7.415, 8.677, 5.842], [9.29, 9.139, 12.028], [9.444, 3.159, 9.884], [3.259, 0.947, 9.188], [9.21, 0.554, 7.974], [8.287, 7.394, 8.217], [9.068, 2.649, 11.383], [6.299, 2.237, 5.584], [8.869, 8.301, 5.198], [2.254, 8.466, 10.6], [10.222, 1.77, 7.505], [7.396, 4.987, 12.655], [7.238, 10.378, 11.136], [5.962, 4.54, 12.021], [7.6, 8.695, 7.484], [9.12, 0.107, 9.512], [2.43, 9.941, 7.109], [8.986, 5.208, 12.86], [6.346, 7.478, 18.376], [8.501, 0.357, 14.048], [6.577, 5.55, 19.971], [6.462, 8.943, 23.591], [4.859, 6.413, 19.322], [8.795, 7.732, 17.55], [2.964, 8.946, 23.593], [9.956, 2.654, 19.898], [9.714, 5.388, 19.763], [6.989, 7.814, 16.381], [1.15, 2.812, 17.912], [4.709, 6.541, 21.589], [2.746, 9.703, 16.06], [6.914, 6.046, 15.699], [4.707, 2.543, 23.165], [9.96, 6.504, 23.55], [1.211, 9.265, 21.78], [2.961, 3.691, 23.602], [8.32, 0.008, 18.004], [6.458, 1.25, 23.536], [1.182, 0.107, 18.152], [2.961, 10.38, 22.06], [1.203, 1.295, 21.58], [6.463, 10.381, 22.063], [4.707, 1.29, 21.579], [2.956, 7.404, 11.63], [9.962, 10.385, 22.066], [9.962, 8.948, 23.598], [9.979, 0.123, 19.986], [4.712, 9.263, 21.774], [8.211, 1.294, 21.584], [4.712, 7.797, 23.17], [1.17, 1.505, 19.574], [9.971, 9.428, 18.33], [1.208, 2.543, 23.17], [2.79, 3.947, 18.34], [6.456, 3.692, 23.593], [1.27, 6.771, 19.383], [10.006, 3.914, 18.328], [8.057, 1.471, 19.452], [8.214, 7.797, 23.17], [8.552, 8.175, 14.936], [6.459, 5.131, 22.069], [2.96, 5.132, 22.075], [8.24, 6.765, 19.469], [1.494, 1.265, 14.573], [1.212, 7.799, 23.175], [9.959, 1.252, 23.54], [9.078, 5.145, 16.924], [4.445, 5.256, 17.669], [2.921, 0.022, 19.948], [9.961, 5.134, 22.076], [8.214, 6.543, 21.588], [2.8, 9.456, 18.19], [9.967, 7.904, 19.784], [6.428, 0.149, 19.993], [8.212, 4.017, 21.783], [8.215, 9.266, 21.777], [2.972, 5.329, 19.897], [2.961, 6.504, 23.546], [8.454, 3.047, 14.9], [2.957, 1.25, 23.531], [1.21, 4.018, 21.788], [6.464, 6.501, 23.54], [4.85, 0.045, 15.896], [6.394, 2.589, 19.358], [4.706, 4.014, 21.778], [8.209, 2.545, 23.17], [9.958, 3.694, 23.602], [4.858, 1.408, 19.441], [3.197, 7.734, 19.178], [1.207, 6.546, 21.592], [4.732, 4.005, 16.332], [7.973, 4.601, 15.6], [0.533, 8.909, 14.178], [10.267, 10.054, 16.248], [6.626, 2.037, 14.02], [3.051, 2.546, 13.654], [2.989, 2.586, 19.749], [4.221, 2.699, 17.465], [6.624, 0.848, 15.906], [8.609, 2.633, 17.754], [1.176, 5.356, 17.98], [9.273, 5.505, 14.432], [10.167, 7.014, 16.002], [1.25, 10.216, 15.244], [8.737, 1.175, 16.142], [5.274, 3.332, 12.824], [4.508, 0.005, 17.902], [4.54, 1.222, 14.343], [5.488, 8.738, 15.604], [1.061, 8.031, 17.725], [9.292, 9.34, 13.802], [3.385, 4.102, 15.271]]}, "notes_on_the_results": {"known_limit": "Where our DFT code holds a lanthanide's 4f shell in the core, it uses pslibrary's PAW files with an added f projector. That projector was set by agreement with VASP, so a repeat in VASP isn't wholly independent. "}, "run_times": ["melt and quench of 2 cells with the learned potential PET-MAD, 64 runs (166 atoms): 2,345 to 5,804 s each on 4 vCPUs (AMD EPYC, Intel Xeon).", "r²SCAN relaxation in our DFT code, 127 runs (166 atoms): 104 to 1,293 s each on 16 vCPUs (AMD EPYC, Intel Xeon).", "HSE06 single point in our DFT code, 4 runs (166 atoms): 643 to 992 s each on 16 vCPUs (AMD EPYC)."]}